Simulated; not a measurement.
{"material": "LaZn on 6H-SiC(0001)", "family": "contacts to silicon carbide", "design": {"semiconductor": "6H-SiC", "face": "(0001)", "contact": "LaZn"}, "name": "LaZn on 6H-SiC(0001)", "semiconductor": "6H-SiC", "semiconductor_face": "(0001)", "contact": "LaZn", "contact_structure": "relaxed from COD 9008827", "contact_space_group": "Pm-3m", "spin": "none, so any magnetic order is left out", "terminating_element": null, "segregated_element": null, "method": "Periodic cells of alternating semiconductor and contact, each with two interfaces and its own orientation of the contact, which takes the strain. The learned potential PET-MAD chose each cell's endings and arrangement. Our DFT code then relaxed all but the semiconductor's middle in r²SCAN (PAW, 480 eV). A barrier joins r²SCAN's Fermi level to the bulk's HSE06 band edges through the electrostatic potential in that middle, with spin–orbit coupling in the valence edge. It is the named face's, and the interface energy is the mean of that face's and the opposite one's. The interface energy is against the bulk semiconductor and the strained contact, whose strain energy is the learned potential's, at the chemical potentials given, which are in the middle of any range that is left free, and against the pure element for any added atoms. That with no reservoir has each cell at the potentials that favour it least, of those that the two crystals allow. A relaxation has settled once its forces are under 0.12 eV/Å and the next step promises under 0.03 eV, or once they are under 0.35 eV/Å and two steps have gained under 0.03 eV.", "check_against_measurements": {"summary": "This method failed its comparison with measurements on such contacts. Against 8 published barriers of cleanly laid or reacted contacts on bare 6H-SiC, it was 0.39 eV off (root mean square), and 0.18 eV too high on average. Seven more, on oxygen-covered 3C-SiC, were 0.71 eV too low. Over all 15, the difference between two contacts was 0.51 eV off, which is worse than the 0.41 eV of predicting none, and had the right sign in only 12 of 23 pairs that differ by 0.2 eV or more. Most compounds, and interface energies, are unchecked. The calculated gaps are 0.11 to 0.14 eV under the measured ones in Hara's thesis (Kyoto University). So these values are this method's, and aren't known to be a real contact's.", "properties": {}}, "notes": ["on this polar face the barrier is rough, as the potential's slope in the semiconductor's middle is followed in a straight line to the face", "every interface is clean and at 0 K; the search lets the outer 3 to 4 Å of each crystal mix, which for a reactive metal can take up most or all of the contact, as that may be only 11 Å thick", "the search is short and can miss the lowest arrangement, and the barriers have no image lowering or band bending", "the k-mesh is shifted to leave out the zone's centre, so states at a band's very edge aren't sampled; a negative barrier means that the Fermi level lies in the band, and its size is rough", "VASP supplied the band edges' small steps from the k-mesh to the true extrema, and the spin–orbit shift", "the search could add or remove outer atoms, so the element that meets the contact needn't be the one that usually ends this face"], "electron_barrier_eV": 0.94, "hole_barrier_eV": 1.97, "hse06_band_gap_eV": 2.91, "interface_energy_J_per_m2": 1.44, "interface_energy_with_no_reservoir_J_per_m2": 1.69, "values_are": "means over the cells", "cells_without_a_result": 0, "barrier_standard_error_eV": 0.19, "barrier_standard_error_is": "from the 0.27 eV by which such a contact's cells usually scatter", "chemical_potentials_against_the_elements_eV": {"Si": -0.36, "C": -0.36, "La": -0.34, "Zn": -0.34}, "cells": [{"contact_face": "(111)", "contact_strains_percent": [0.4, 0.4], "area_angstrom2": 24.6, "formula": "C25La7Si26Zn6", "electron_barrier_eV": 0.87, "hole_barrier_eV": 2.04, "interface_energy_J_per_m2": 1.46, "rough_electron_barrier_at_the_opposite_face_eV": 2.09, "k_mesh": [6, 6, 1], "largest_force_eV_per_angstrom": 0.107, "relaxation_settled": true, "thickest_mixed_layer_angstrom": 0.0, "contact_atoms": 13, "contact_atoms_over_3.6_angstrom_from_the_semiconductors": 7, "structure_from_the_learned_potential": {"lattice_angstrom": [[0.0, 5.329, 0.0], [-4.615, -2.664, 0.0], [1.451, 1.036, 35.753]], "species": ["Zn", "La", "Zn", "La", "C", "Si", "Si", "C", "C", "C", "Si", "Si", "Si", "C", "C", "C", "Si", "Si", "Si", "C", "C", "C", "Si", "Si", "Si", "C", "C", "C", "Si", "Si", "Si", "C", "C", "C", "Si", "Si", "Si", "C", "C", "C", "Si", "Si", "Si", "C", "C", "C", "Si", "Si", "Si", "C", "C", "C", "Si", "Si", "Si", "Zn", "La", "La", "Zn", "La", "Zn", "La", "Zn", "La"], "cartesian_positions_angstrom": [[-4.492, -1.094, -13.981], [-2.989, 1.628, -13.069], [-1.538, -0.872, -12.247], [-4.612, -0.883, -10.603], [-2.304, 0.455, -10.6], [-3.124, 1.864, -9.729], [-1.501, 4.382, -9.687], [-0.001, 1.776, -7.878], [-3.081, 1.778, -7.851], [-1.54, -0.892, -7.828], [-3.115, -0.017, -7.263], [-1.504, 2.639, -7.249], [0.001, 0.044, -7.247], [-3.076, 0.002, -5.348], [-0.0, -0.002, -5.341], [-1.542, 2.663, -5.342], [0.0, 1.777, -4.729], [-1.54, 4.441, -4.728], [-3.077, 1.775, -4.726], [0.0, 1.776, -2.831], [-1.538, 4.441, -2.831], [-3.077, 1.776, -2.831], [-1.538, 0.888, -2.204], [-3.077, -1.776, -2.204], [0.0, 3.553, -2.204], [-1.538, 0.888, -0.317], [-3.077, -1.776, -0.317], [0.0, 3.553, -0.317], [-3.077, 0.0, 0.314], [0.0, 0.0, 0.314], [-1.538, 2.664, 0.314], [-3.077, 0.0, 2.206], [0.0, 0.0, 2.206], [-1.538, 2.664, 2.206], [-1.538, 0.888, 2.831], [-3.077, -1.776, 2.831], [0.0, 3.553, 2.831], [-1.537, 0.89, 4.724], [-3.075, -1.778, 4.724], [-0.002, 3.553, 4.724], [0.005, 1.776, 5.346], [-1.54, 4.446, 5.346], [-3.079, 1.772, 5.346], [-4.607, -0.887, 7.244], [-3.082, 1.771, 7.244], [-1.542, -0.878, 7.244], [-1.539, 2.667, 7.832], [-4.615, 2.667, 7.865], [-3.077, 0.002, 7.892], [-1.541, 2.666, 9.7], [-0.002, 5.33, 9.786], [-3.079, 0.001, 9.84], [-0.055, 1.774, 10.409], [-1.51, 4.398, 10.41], [-3.055, 1.825, 10.411], [-1.54, 2.663, 12.501], [-3.076, 0.001, 12.825], [-0.004, 5.33, 13.224], [-3.084, -0.008, 15.694], [-1.542, 2.658, 15.893], [-4.61, 2.661, 17.102], [-3.078, -0.002, 18.639], [-1.534, 2.656, 19.328], [-4.602, 2.635, 20.453]]}, "structure_relaxed_in_r2scan": {"lattice_angstrom": [[0.0, 5.329, 0.0], [-4.615, -2.664, 0.0], [1.494, 0.95, 35.823]], "species": ["Zn", "La", "Zn", "La", "C", "Si", "Si", "C", "C", "C", "Si", "Si", "Si", "C", "C", "C", "Si", "Si", "Si", "C", "C", "C", "Si", "Si", "Si", "C", "C", "C", "Si", "Si", "Si", "C", "C", "C", "Si", "Si", "Si", "C", "C", "C", "Si", "Si", "Si", "C", "C", "C", "Si", "Si", "Si", "C", "C", "C", "Si", "Si", "Si", "Zn", "La", "La", "Zn", "La", "Zn", "La", "Zn", "La"], "cartesian_positions_angstrom": [[-4.567, -1.071, -13.972], [-3.048, 1.675, -12.919], [-1.592, -0.81, -12.272], [-4.632, -0.883, -10.568], [-2.329, 0.449, -10.601], [-3.126, 1.865, -9.702], [-1.514, 4.378, -9.683], [-0.006, 1.775, -7.892], [-3.083, 1.779, -7.839], [-1.541, -0.891, -7.83], [-3.117, -0.021, -7.254], [-1.505, 2.643, -7.239], [-0.005, 0.044, -7.239], [-3.079, 0.001, -5.345], [0.001, -0.0, -5.339], [-1.544, 2.663, -5.339], [-0.003, 1.777, -4.723], [-1.54, 4.442, -4.727], [-3.079, 1.775, -4.722], [0.0, 1.776, -2.831], [-1.538, 4.441, -2.831], [-3.077, 1.776, -2.831], [-1.538, 0.888, -2.204], [-3.077, -1.776, -2.204], [0.0, 3.553, -2.204], [-1.538, 0.888, -0.317], [-3.077, -1.776, -0.317], [0.0, 3.553, -0.317], [-3.077, 0.0, 0.314], [0.0, 0.0, 0.314], [-1.538, 2.664, 0.314], [-3.077, 0.0, 2.206], [0.0, 0.0, 2.206], [-1.538, 2.664, 2.206], [-1.538, 0.888, 2.831], [-3.077, -1.776, 2.831], [0.0, 3.553, 2.831], [-1.536, 0.891, 4.725], [-3.076, -1.778, 4.726], [-0.003, 3.554, 4.724], [0.007, 1.779, 5.349], [-1.543, 4.447, 5.348], [-3.079, 1.77, 5.348], [-4.607, -0.89, 7.244], [-3.079, 1.768, 7.244], [-1.546, -0.879, 7.244], [-1.537, 2.666, 7.837], [-4.615, 2.662, 7.861], [-3.079, 0.0, 7.908], [-1.54, 2.666, 9.698], [-0.001, 5.331, 9.758], [-3.078, 0.002, 9.866], [-0.068, 1.759, 10.418], [-1.489, 4.396, 10.416], [-3.062, 1.844, 10.418], [-1.532, 2.67, 12.567], [-3.072, 0.011, 12.738], [-0.017, 5.316, 13.411], [-3.068, -0.002, 15.695], [-1.536, 2.662, 15.965], [-4.629, 2.664, 17.115], [-3.103, -0.04, 18.606], [-1.562, 2.625, 19.566], [-4.628, 2.591, 20.567]]}}, {"contact_face": "(100)", "contact_strains_percent": [0.4, -3.4], "area_angstrom2": 41.0, "formula": "C41La12Si40Zn9", "electron_barrier_eV": 1.01, "hole_barrier_eV": 1.89, "interface_energy_J_per_m2": 1.42, "rough_electron_barrier_at_the_opposite_face_eV": 1.59, "k_mesh": [6, 4, 1], "largest_force_eV_per_angstrom": 0.109, "relaxation_settled": true, "thickest_mixed_layer_angstrom": 0.0, "contact_atoms": 21, "contact_atoms_over_3.6_angstrom_from_the_semiconductors": 14, "structure_from_the_learned_potential": {"lattice_angstrom": [[0.0, 5.329, 0.0], [-7.692, -2.664, 0.0], [2.222, 2.48, 34.65]], "species": ["Zn", "Zn", "Zn", "La", "La", "La", "C", "C", "C", "C", "C", "Si", "Si", "Si", "Si", "Si", "C", "C", "C", "C", "C", "Si", "Si", "Si", "Si", "Si", "C", "C", "C", "C", "C", "Si", "Si", "Si", "Si", "Si", "C", "C", "C", "C", "C", "Si", "Si", "Si", "Si", "Si", "C", "C", "C", "C", "C", "Si", "Si", "Si", "Si", "Si", "C", "C", "C", "C", "C", "Si", "Si", "Si", "Si", "Si", "C", "C", "C", "C", "C", "Si", "Si", "Si", "Si", "Si", "C", "Si", "C", "C", "Si", "Si", "C", "C", "Si", "Si", "C", "La", "La", "La", "Zn", "Zn", "Zn", "La", "La", "La", "Zn", "Zn", "Zn", "La", "La", "La"], "cartesian_positions_angstrom": [[-5.792, 2.559, -14.553], [-0.7, 2.487, -14.523], [-3.219, -0.319, -14.479], [-3.28, 2.364, -12.537], [-0.56, -0.171, -12.436], [-5.886, -0.13, -12.395], [-6.168, -1.76, -10.454], [-7.678, 0.911, -10.437], [-4.592, 0.897, -10.416], [-1.575, 0.887, -10.396], [-3.066, 3.522, -10.342], [-0.032, 1.803, -9.817], [-6.134, 1.809, -9.811], [-4.585, -0.898, -9.78], [-1.559, 4.417, -9.748], [-3.075, 1.734, -9.698], [-0.002, 1.779, -7.893], [-6.153, 1.781, -7.89], [-4.622, -0.889, -7.874], [-1.533, 4.439, -7.855], [-3.08, 1.769, -7.823], [-6.16, 0.006, -7.26], [-7.686, -2.658, -7.253], [-4.625, 2.665, -7.236], [-1.532, 2.66, -7.232], [-3.081, -0.012, -7.226], [-6.156, 0.002, -5.354], [-3.079, -0.005, -5.335], [-4.62, 2.665, -5.341], [0.0, 0.002, -5.35], [-1.536, 2.663, -5.338], [0.002, 1.776, -4.725], [-4.62, -0.888, -4.723], [-6.156, 1.776, -4.726], [-1.536, 4.44, -4.723], [-3.078, 1.776, -4.723], [0.0, 1.776, -2.831], [-4.615, -0.888, -2.831], [-6.153, 1.776, -2.831], [-1.538, 4.441, -2.831], [-3.077, 1.776, -2.831], [-1.538, 0.888, -2.204], [-6.153, -1.776, -2.204], [0.0, 3.553, -2.204], [-3.077, 3.553, -2.204], [-4.615, 0.888, -2.204], [-1.538, 0.888, -0.317], [-6.153, -1.776, -0.317], [0.0, 3.553, -0.317], [-3.077, 3.553, -0.317], [-4.615, 0.888, -0.317], [-6.153, 0.0, 0.314], [-3.077, 0.0, 0.314], [-4.615, 2.664, 0.314], [0.0, 0.0, 0.314], [-1.538, 2.664, 0.314], [-6.153, 0.0, 2.206], [-3.077, 0.0, 2.206], [-4.615, 2.664, 2.206], [0.0, 0.0, 2.206], [-1.538, 2.664, 2.206], [-1.538, 0.888, 2.831], [-6.153, -1.776, 2.831], [0.0, 3.553, 2.831], [-3.077, 3.553, 2.831], [-4.615, 0.888, 2.831], [-1.56, 0.883, 4.775], [-6.153, -1.754, 4.696], [-0.026, 3.552, 4.703], [-3.056, 3.548, 4.775], [-4.588, 0.887, 4.704], [-0.012, 1.781, 5.334], [-4.603, -0.883, 5.336], [-6.153, 1.773, 5.2], [-1.523, 4.445, 5.434], [-3.092, 1.781, 5.434], [-6.154, 1.731, 6.989], [-6.155, 0.036, 7.7], [-7.703, -0.895, 7.218], [-4.608, -0.896, 7.221], [-7.454, 2.686, 7.842], [-4.856, 2.685, 7.848], [-1.464, 4.466, 7.451], [-3.154, 1.801, 7.453], [-1.5, 2.63, 8.038], [-3.118, -0.033, 8.036], [-6.161, 2.671, 9.449], [-6.133, -0.284, 10.627], [-0.964, 4.874, 10.51], [-3.627, 2.214, 10.51], [-1.042, 2.216, 12.508], [-3.53, -0.411, 12.512], [-6.134, 2.31, 12.653], [-3.55, 2.267, 14.463], [-1.026, 4.894, 14.454], [-6.138, -0.384, 14.388], [-3.608, -0.363, 16.337], [-0.984, 2.21, 16.321], [-6.119, 2.301, 16.329], [-3.555, 2.303, 18.251], [-1.021, 4.884, 18.202], [-6.158, -0.384, 18.234]]}, "structure_relaxed_in_r2scan": {"lattice_angstrom": [[0.0, 5.329, 0.0], [-7.692, -2.664, 0.0], [2.252, 2.472, 34.61]], "species": ["Zn", "Zn", "Zn", "La", "La", "La", "C", "C", "C", "C", "C", "Si", "Si", "Si", "Si", "Si", "C", "C", "C", "C", "C", "Si", "Si", "Si", "Si", "Si", "C", "C", "C", "C", "C", "Si", "Si", "Si", "Si", "Si", "C", "C", "C", "C", "C", "Si", "Si", "Si", "Si", "Si", "C", "C", "C", "C", "C", "Si", "Si", "Si", "Si", "Si", "C", "C", "C", "C", "C", "Si", "Si", "Si", "Si", "Si", "C", "C", "C", "C", "C", "Si", "Si", "Si", "Si", "Si", "C", "Si", "C", "C", "Si", "Si", "C", "C", "Si", "Si", "C", "La", "La", "La", "Zn", "Zn", "Zn", "La", "La", "La", "Zn", "Zn", "Zn", "La", "La", "La"], "cartesian_positions_angstrom": [[-5.812, 2.51, -14.618], [-0.708, 2.504, -14.571], [-3.259, -0.323, -14.529], [-3.296, 2.337, -12.535], [-0.564, -0.195, -12.402], [-5.927, -0.135, -12.34], [-6.166, -1.769, -10.455], [-7.671, 0.905, -10.438], [-4.59, 0.903, -10.425], [-1.57, 0.891, -10.398], [-3.056, 3.527, -10.368], [-0.029, 1.798, -9.796], [-6.133, 1.806, -9.79], [-4.572, -0.898, -9.782], [-1.56, 4.414, -9.741], [-3.069, 1.744, -9.697], [0.002, 1.781, -7.883], [-6.148, 1.783, -7.881], [-4.617, -0.886, -7.879], [-1.529, 4.442, -7.856], [-3.076, 1.775, -7.83], [-6.153, 0.006, -7.255], [-7.682, -2.658, -7.247], [-4.62, 2.669, -7.237], [-1.529, 2.664, -7.232], [-3.076, -0.005, -7.231], [-6.153, 0.003, -5.35], [-3.077, -0.004, -5.339], [-4.616, 2.667, -5.341], [0.003, 0.003, -5.347], [-1.534, 2.665, -5.339], [0.004, 1.777, -4.722], [-4.618, -0.887, -4.721], [-6.154, 1.777, -4.723], [-1.535, 4.442, -4.721], [-3.076, 1.777, -4.722], [0.0, 1.776, -2.831], [-4.615, -0.888, -2.831], [-6.153, 1.776, -2.831], [-1.538, 4.441, -2.831], [-3.077, 1.776, -2.831], [-1.538, 0.888, -2.204], [-6.153, -1.776, -2.204], [0.0, 3.553, -2.204], [-3.077, 3.553, -2.204], [-4.615, 0.888, -2.204], [-1.538, 0.888, -0.317], [-6.153, -1.776, -0.317], [0.0, 3.553, -0.317], [-3.077, 3.553, -0.317], [-4.615, 0.888, -0.317], [-6.153, 0.0, 0.314], [-3.077, 0.0, 0.314], [-4.615, 2.664, 0.314], [0.0, 0.0, 0.314], [-1.538, 2.664, 0.314], [-6.153, 0.0, 2.206], [-3.077, 0.0, 2.206], [-4.615, 2.664, 2.206], [0.0, 0.0, 2.206], [-1.538, 2.664, 2.206], [-1.538, 0.888, 2.831], [-6.153, -1.776, 2.831], [0.0, 3.553, 2.831], [-3.077, 3.553, 2.831], [-4.615, 0.888, 2.831], [-1.556, 0.888, 4.767], [-6.152, -1.759, 4.693], [-0.024, 3.55, 4.702], [-3.058, 3.553, 4.767], [-4.59, 0.885, 4.702], [-0.009, 1.779, 5.343], [-4.604, -0.885, 5.344], [-6.153, 1.767, 5.214], [-1.52, 4.452, 5.424], [-3.093, 1.787, 5.424], [-6.153, 1.728, 6.998], [-6.153, 0.043, 7.794], [-7.691, -0.893, 7.218], [-4.613, -0.893, 7.218], [-7.464, 2.69, 7.825], [-4.842, 2.689, 7.822], [-1.47, 4.466, 7.424], [-3.142, 1.802, 7.425], [-1.498, 2.639, 8.031], [-3.112, -0.027, 8.032], [-6.157, 2.68, 9.464], [-6.144, -0.286, 10.697], [-0.972, 4.809, 10.461], [-3.627, 2.166, 10.448], [-1.064, 2.156, 12.585], [-3.528, -0.443, 12.579], [-6.158, 2.399, 12.653], [-3.594, 2.238, 14.426], [-1.0, 4.862, 14.437], [-6.145, -0.327, 14.398], [-3.598, -0.394, 16.342], [-0.998, 2.154, 16.288], [-6.13, 2.344, 16.294], [-3.546, 2.285, 18.212], [-0.997, 4.843, 18.173], [-6.18, -0.355, 18.219]]}}], "notes_on_the_results": {"notes": ["the search could add or remove atoms at the chemical potentials given, as if from a reservoir, and the interface energy includes what that gained; had the two crystals been their only source, with pure elements left over, the same cells would give 1.69 J/m², or less if those elements reacted in turn"]}, "run_times": ["structure search with the learned potential PET-MAD, 2 runs (64 to 102 atoms): 362 to 555 s each on 16 vCPUs (AMD EPYC).", "r²SCAN relaxation in our DFT code, 2 runs (64 to 102 atoms): 112 to 139 s each on 16 vCPUs (Intel Xeon).", "r²SCAN single point in our DFT code (64 atoms): 236 s on 16 vCPUs (Intel Xeon).", "r²SCAN single point in our DFT code (102 atoms): 153 s on 16 vCPUs (Intel Xeon)."]}